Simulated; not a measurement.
{"formula": "Zr2Ga3", "space_group": "Fdd2", "property": "electric field gradients and quadrupole couplings", "method": {"name": "r²SCAN", "program": "dft", "known_error": "In our tests on 74 crystals, 83 quadrupole couplings of various elements lay typically 10% from the measured ones, and within 25% four times in five, though small ones can be far off."}, "notes": ["The gradients are for atoms at rest. Vzz is the tensor's principal value of largest size. A coupling is the size of eQVzz/h, for the isotope's tabulated quadrupole moment Q (Stone, IAEA, INDC(NDS)-0833, 2021). A site's number counts its element's sites in the structure's order."], "caution": "Some of these results are doubtful; see the notes after them.", "values": {"sites": {"Zr": {"Vzz_1e21_V_per_m2": -1.85, "asymmetry": 0.87, "isotope": "91Zr", "quadrupole_coupling_size_MHz": 7.85, "highest_NQR_line_MHz": 2.12}, "Ga1": {"Vzz_1e21_V_per_m2": 4.73, "asymmetry": 0.8, "Vzz_axis": "along c", "isotope": "69Ga", "quadrupole_coupling_size_MHz": 19.5, "highest_NQR_line_MHz": 10.8}, "Ga2": {"Vzz_1e21_V_per_m2": 8.22, "asymmetry": 0.48, "Vzz_axis": "at 42° to its shortest bond (to Ga)", "isotope": "69Ga", "quadrupole_coupling_size_MHz": 34.0, "highest_NQR_line_MHz": 17.6}}}, "structure": {"cell": {"a": 9.453, "b": 13.803, "c": 5.501}, "sites": [["Zr", "16b", 0.0713, 0.198, 0], ["Ga", "8a", 0, 0, 0.1409], ["Ga", "16b", 0.0704, 0.1168, 0.5094]], "relaxed_in": "r²SCAN", "starting_structure": "a calculated one from the Materials Project"}, "ground_state": {"method": "r²SCAN", "program": "dft", "energy_above_hull_meV_per_atom": 0, "magnetic_order": "none"}, "notes_on_the_results": {"notes": ["By Löwdin's projections, Ga1's p orbital along the axis of Vzz holds 0.72 electrons, and the two across it 0.79 each on average; Ga2's p orbital along the axis of Vzz holds 0.64 electrons, and the two across it 0.85 each on average. These counts move charge from anions to cations, so they compare only between sites with like neighbours, and to about 0.03 electron. They can explain a change of tens of percent in a gradient, but no smaller one.", "At Zr, a coarser mesh of k-points may change the gradient by up to a quarter, or by 0.04 × 10²¹ V/m² where it is small.", "Where the asymmetry is near 1, Vzz's sign and axis say little."]}, "run_times": {"this_property": ["r²SCAN single point with electric field gradients, 2 runs (10 atoms): 17 s (1,080 k-points) and 47 s (2,268 k-points) on 16 vCPUs.", "r²SCAN single point (10 atoms, 480 k-points): 37 s on 4 vCPUs (AMD EPYC).", "Together these used 20 vCPU-minutes."]}}